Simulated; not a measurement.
{"molecule": "W(CO)4(PF3)", "what": "The cross section and rate for the ionisation of tetracarbonyl(trifluorophosphine)tungsten by electrons, with its polarisability, in the gas", "formula": "C4F3O4PW", "ligands": {"CO": "carbonyl", "PF3": "trifluorophosphine"}, "about": "Each species is calculated as one molecule in vacuum, in its lowest form found. Molecules are chosen to fill series, and some have never been made.", "series": ["The ions of M(CO)4(PF3), in the gas", "The ions of W(CO)4L (L neutral), in the gas"], "method": {"structure": "The lowest form found of the neutral, a singlet, from starts that the learned potential OrbMol-v2 proposed. It was relaxed in ωB97X-D3(BJ), in PySCF.", "cross_section": "The binary-encounter-Bethe (BEB) model of Kim and Rudd (Phys. Rev. A 50, 3954), a formula with no fitted constant, on the binding and kinetic energies of Hartree–Fock orbitals from PySCF 2.15.1. Those are in def2-TZVP. The level with the largest share (98%) of the orbital that ωB97X-D3(BJ)'s ion lacks is moved to ωB97M-V's vertical ionisation energy, as is any that lies above that, and the others keep Hartree–Fock's energies, which are often too deep. The rates depend strongly on those levels, so they're rougher than the peak. It's the total over all the ions that a collision gives, but leaves out excitation followed by autoionisation. Orbitals of like energies are listed together. Atoms beyond Ne have that basis uncontracted, and SBKJC core potentials, after Huo and Kim (Chem. Phys. Lett. 319, 576). Ionisation from those cores is left out.", "on_G₀W₀'s_levels": "The same sum, on ωB97X-D3(BJ)'s orbitals in that basis, with their binding energies from PySCF's G₀W₀ (density-fitted, by analytic continuation), and with no level moved. Each estimates a band of the photoelectron spectrum, without spin–orbit coupling, though beyond about 20 eV a real band often breaks up into satellites. Levels that DFT puts deeper than 40 eV only keep DFT's energies, and are marked so. A level's make-up is Löwdin's, in the free atoms' orbitals.", "dipole_and_polarisability": "ωB97M-V without its VV10 term, in PySCF, with all electrons in x2c-TZVPPall and diffuse functions. The polarisability is the electronic part alone, from the dipole in small static fields."}, "checks_against_measurements": ["On 1 measured peak cross section of a transition metal's compound, BEB on Hartree–Fock's levels is off by 0.30 Å² (2.0%), but that is too few to judge. BEB on G₀W₀'s levels is off by 9.7%.", "The rates, and the cross sections away from the peak, aren't checked.", "On 23 measured first photoelectron bands of transition metals' compounds (mostly closed shells), G₀W₀ is off by a mean of 0.25 eV (2.6%) and at most 0.7 eV, which passes the limit of 5% that was set beforehand. Their deeper levels aren't checked.", "On 16 measured polarisabilities (of hydrides, halides, three metallocenes and OsO4), ωB97M-V is off by a mean of 0.31 Å³ (3.6%), which passes the limit of 6% that was set beforehand, as do its trends. It had no case like this one, so this counts as unchecked."], "doubts": ["Some of these results are doubtful; see the notes after them."], "vertical_ionisation_energy_eV": {"ωB97M-V": 8.23, "PBE0-D3(BJ)": 8.54, "r²SCAN-D4": 8.63, "B2GP-PLYP-D3(BJ)": 8.6}, "Hartree–Fock_orbitals_[binding_eV,kinetic_eV,electrons]": [[8.8, 40.5, 2, "moved to the ionisation energy"], [9.0, 39.1, 4], [14.3, 46.5, 2], [16.4, 52.8, 2], [16.9, 51.9, 6], [17.7, 52.5, 10], [18.0, 49.7, 4], [18.5, 90.7, 2], [18.9, 87.2, 4], [19.3, 52.8, 2], [20.1, 81.5, 4], [21.4, 67.8, 4], [22.1, 72.2, 8], [22.9, 58.4, 2], [25.6, 62.0, 2], [40.1, 76.6, 2], [41.3, 77.5, 6], [45.0, 104.7, 4], [46.4, 92.6, 2], [53.1, 48.7, 6], [92.9, 36.3, 2], [309.9, 436.2, 8], [562.1, 794.4, 8], [717.1, 1013.4, 6]], "BEB_cross_section_Å²": {"10 eV": 0.64, "12 eV": 1.61, "15 eV": 2.88, "20 eV": 5.35, "30 eV": 11.4, "50 eV": 17.3, "70 eV": 19.5, "100 eV": 20.1, "200 eV": 17.3, "500 eV": 10.9, "1000 eV": 6.84}, "its_peak": {"eV": 94, "Å²": 20.1}, "BEB_rate_coefficient_for_Maxwellian_electrons_m³_per_s": {"kT = 2 eV": {"value": 7.5e-16, "with_the_methods'_highest_and_lowest_ionisation_energies": [6.7e-16, 7.5e-16]}, "kT = 3 eV": {"value": 4.5e-15, "with_the_methods'_highest_and_lowest_ionisation_energies": [4.2e-15, 4.5e-15]}, "kT = 5 eV": {"value": 2.4e-14, "with_the_methods'_highest_and_lowest_ionisation_energies": [2.3e-14, 2.4e-14]}, "kT = 10 eV": {"value": 1.2e-13, "with_the_methods'_highest_and_lowest_ionisation_energies": [1.2e-13, 1.2e-13]}}, "on_G₀W₀'s_levels": {"G₀W₀_levels_[binding_eV,kinetic_eV,electrons,make-up]": [[8.3, 43.4, 4, "64% W 5d, 21% O 2p"], [8.5, 42.4, 2, "63% W 5d, 20% O 2p"], [12.7, 53.5, 2, "30% F 2p, 20% P 3s"], [14.2, 54.1, 2, "35% C 2s, 29% O 2p"], [14.7, 54.1, 2, "41% O 2p, 22% C 2p"], [15.0, 57.0, 4, "52% O 2p, 27% C 2p"], [15.5, 56.1, 2, "32% O 2p"], [15.8, 91.1, 2, "95% F 2p"], [16.0, 53.2, 10, "58% O 2p, 30% C 2p"], [16.0, 60.1, 2, "54% O 2p, 25% C 2p"], [16.1, 79.5, 4, "69% F 2p, 20% O 2p"], [16.5, 57.9, 2, "37% O 2p"], [17.4, 80.3, 4, "94% F 2p"], [18.4, 65.1, 2, "48% F 2p"], [18.5, 66.1, 2, "33% O 2p, 22% F 2p"], [19.1, 69.9, 4, "45% O 2p"], [19.3, 74.7, 4, "68% F 2p"], [19.4, 55.2, 2, "27% C 2s, 24% O 2p"], [22.5, 61.5, 2, "55% F 2p, 24% P 3s"], [33.7, 77.8, 2, "57% O 2s"], [34.8, 78.7, 6, "57% O 2s"], [38.3, 105.4, 4, "88% F 2s"], [39.8, 90.1, 2, "75% F 2s"], [48.0, 49.0, 6, "97% W 5p", "DFT's"], [83.5, 36.9, 2, "94% W 5s", "DFT's"], [283.2, 435.4, 8, "99% C 1s", "DFT's"], [525.3, 793.7, 8, "100% O 1s", "DFT's"], [675.2, 1012.8, 6, "100% F 1s", "DFT's"]], "BEB_cross_section_Å²": {"10 eV": 0.84, "12 eV": 1.84, "15 eV": 3.24, "20 eV": 7.21, "30 eV": 14.4, "50 eV": 21.1, "70 eV": 23.4, "100 eV": 23.8, "200 eV": 20.3, "500 eV": 12.7, "1000 eV": 7.87}, "its_peak": {"eV": 90, "Å²": 23.9}, "BEB_rate_coefficient_for_Maxwellian_electrons_m³_per_s": {"kT = 2 eV": 9.2e-16, "kT = 3 eV": 5.5e-15, "kT = 5 eV": 3e-14, "kT = 10 eV": 1.5e-13}, "agreement": "Its first level, at 8.24 eV, is 1% below ωB97M-V's vertical ionisation energy without its spin–orbit shift. Its peak is 19% above that on Hartree–Fock's levels, and its rate at kT = 3 eV is 23% above theirs."}, "in_ωB97M-V": {"dipole_moment_D": 2.95, "mean_polarisability_Å³": 20.6}, "atoms_in_ωB97X-D3(BJ)_Å": "W 0.000 0.000 0.000; C -0.043 2.061 0.010; O -0.144 3.198 0.028; C 0.292 -0.039 2.038; O 0.410 -0.082 3.173; C -1.924 -0.005 0.273; O -3.067 -0.007 0.434; C -0.285 -0.032 -2.039; O -0.487 -0.072 -3.163; F 1.120 -3.257 -0.149; P -0.142 -2.338 0.020; F -0.733 -3.027 1.293; F -1.052 -3.034 -1.044", "notes_on_the_results": {"doubts": ["ωB97M-V lies 0.32 eV outside the other functionals' range for the vertical ionisation energy, so the main value is unsure. In smaller compounds of transition metals where it did so, CCSD(T) usually lay towards the others."]}, "run_times": ["ωB97X-D3(BJ) relaxations of a neutral species, with its vibrations, and its single points in four functionals and with spin–orbit coupling, and its ions at that structure, its Hartree–Fock orbitals and its dipole in small fields, in PySCF (13 atoms): 1,700 s on 16 vCPUs (Intel Xeon).", "ωB97X-D3(BJ) single points of a neutral and its cation, with the neutral's Hartree–Fock orbitals and G0W0 levels, in PySCF (13 atoms): 290 s on 16 vCPUs (AMD EPYC)."]}